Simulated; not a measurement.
{"formula": "MgTi8S16", "space_group": "P-3m1", "property": "optical response and colour of a metal", "method": {"name": "r²SCAN+rVV10", "program": "dft", "known_error": "In our tests on 21 metals, its reflectance near 633 nm missed the measured one by 4 percentage points in the median, but by 19 to 28 in copper, TiN and AuAl₂, and in an earlier test by 38 in VN."}, "notes": ["The spectrum is that of independent particles, without local fields or spin–orbit coupling. The free electrons' damping isn't calculated, but taken as 0.1 eV. The transitions between bands are smeared by 0.1 eV, and their lifetimes, which would smooth peaks and dips, are left out.", "A reflectance is a flat surface's at normal incidence, and the colour is that of its mirror reflection in daylight. They and ε are means over polarisations. The film is free-standing and has that mean ε, and the sunlight is AM1.5G. The sphere is far smaller than the wavelength, and a value for a range is a mean over photon energy. The dip is the lowest clear local minimum from 390 to 750 nm, and its place is only rough.", "Local fields would change ε most for light polarised perpendicular to its layers.", "The lowest plasmon is taken as the first energy at which ε₁ rises through zero with an ε₂ under 2, or under 5 if that zero is sharp. The strongest peak of energy loss can lie far higher."], "caution": "The crystal's structure or ground state is in some doubt; see the notes after the results.", "structure": {"cell": {"a": 6.816, "c": 11.847}, "sites": [["Mg", "1a", 0, 0, 0], ["Ti", "2c", 0, 0, 0.2669], ["Ti", "6i", 0.4974, 0.5026, 0.2578], ["S", "2d", "1/3", "2/3", 0.1359], ["S", "2d", "1/3", "2/3", 0.6272], ["S", "6i", 0.166, 0.834, 0.863], ["S", "6i", 0.168, 0.832, 0.3785]], "relaxed_in": "r²SCAN+rVV10", "starting_structure": "a guess, made by putting other elements into another crystal's structure, and relaxing or resizing it with learned potentials"}, "values": {"unscreened_plasma_energy_of_free_electrons_eV": 2.19, "least_unscreened_plasma_energy_over_polarisations_eV": 0.64, "polarisation_of_plasmon_and_onset": "across c", "lowest_plasmon_eV": 0.67, "interband_onset_eV": null, "width_of_clear_window_above_plasmon_eV": 0.11, "reflectance_percent": {"450 nm": 26, "550 nm": 41, "633 nm": 38, "650 nm": 39}, "permittivity_at_633_nm": {"ε1": 7.6, "ε2": 12}, "dip_in_reflectance": {"wavelength_nm": 410, "reflectance_percent": 23}, "interband_ε2": {"0.5 eV": 0.56, "0.75 eV": 0.38, "1 eV": 6.9, "1.25 eV": 7.1, "1.5 eV": 9.2, "2 eV": 12, "3 eV": 4.2, "5 eV": 10}, "colour_CIELAB": {"L*": 69, "a*": -6, "b*": 16, "C*": 17}, "sunlight_absorbed_by_an_opaque_piece_percent": 65, "daylight_through_a_10_nm_film_percent": 39, "width_of_hyperbolic_range_eV": 0.2, "absorption_of_a_small_sphere_in_water_um2_per_um3": {"400 to 700 nm": 15, "700 to 1350 nm": 3.9}, "mean_interband_ε2_from_800_to_2500_nm": 4.9}, "ground_state": {"method": "r²SCAN+rVV10", "program": "dft", "energy_above_hull_meV_per_atom": 0, "magnetic_order": "none"}, "notes_on_the_results": {"notes": ["The free electrons' plasma energy is 2.19 eV (2.6 across c and 0.6 along c). The plasmon is given for light polarised across c, where the crystal conducts best. With the transitions between bands, the lowest plasmon lies at 0.67 eV, where that polarisation's ε₁ rises through zero and ε₂, with the free electrons' part, is 2.6. With such a loss a zero counts only if its width is under a fifth of its energy, and this one's width is 0.07 eV, which depends on the assumed damping. By axis, the lowest plasmons are: 0.67 eV across c and 0.40 eV along c.", "Up to 8 eV, the mean ε₂ of the transitions between bands has local peaks of 12 at 2.1 eV and 11 at 4.3 eV. For light polarised across c, the ε₂ of the transitions between bands is already over 1 at 0.3 eV, the lowest energy that is looked at, so no onset is given. But it falls under 1 higher up. Counting only energies below 5 eV, it stays there longest from 0.45 eV, and that stretch ends at 0.78 eV. It stays under 1 from the plasmon up to 0.78 eV, which is a clear window of 0.11 eV.", "At 633 nm, by axis, ε is 7.3 + 14i across c and 8.2 + 5.8i along c. Depending on the polarisation, it reflects 43% across c and 29% along c, a contrast of 14 points.", "Between 0.5 and 5 eV, a small sphere of it in water absorbs with its most prominent peak at 0.62 eV, where its cross-section for each volume is 13 μm² per μm³ and ε is −3.5 + 3.3i for the polarisation that absorbs most. By 5 eV that cross-section has risen further, to 43. The sphere's plasmon needs ε₁ near −3.5 and a small ε₂.", "From 0.42 eV to 0.62 eV the crystal is hyperbolic: ε₁ is negative for one polarisation and positive for another, and in both larger in size than ε₂. The loss matters least at 0.44 eV, where ε is −25 + 8.8i across c and 2.0 + 0.69i along c. Its lower end is set by the positive ε₁, and just beyond it ε is 0.48 + 1.0i along c. Its upper end is set by the negative ε₁, and just beyond it ε is −2.7 + 3.1i across c.", "The remaining notes are on the crystal's structure and ground state.", "Learned potentials relaxed some other structures of this formula and put them higher, and DFT didn't calculate them, so one may still be lower."]}, "run_times": {"this_property": ["r²SCAN+rVV10 single point with independent-particle optics (25 atoms, 196 k-points, 284 bands, k·p interpolation between the k-points): 77 s on 16 vCPUs (AMD EPYC)."]}}